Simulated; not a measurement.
{"material": "amorphous Hf₈₉Si₁₁ oxide", "family": "amorphous high-κ oxides", "design": {"base": "Hf", "second": "Si", "second_percent": 11, "third": null, "third_percent": 0, "fourth": null, "fourth_percent": 0, "nitrogen": 0}, "nominal_atomic_percent": {"Hf": 29.67, "O": 66.67, "Si": 3.67}, "method": "One cell of this glass, which learned potentials quenched from the melt and DFT then relaxed. One cell's values scatter about the glass's. Springs kept the hot anions from pairing. So fast a quench leaves more disorder than a real glass has, and the composition may really crystallise or unmix. VASP then calculated the cells in r²SCAN+rVV10 at one k-point, without spin. A cell counts as relaxed if no force is over 0.15 eV/Å. A learned potential proposes how the ions follow a strain or a field, and directions in which it slides are pinned. That can leave one cell's modulus a fifth too high. The moduli are Voigt's averages, an upper bound. Neighbours are counted within 1.32 times the cation's usual distance to its three nearest anions, and their means are over the cations. The mean bond length averages each kind of bond's median. The formation energy is from the elements' crystals and molecules, whose runs had their own cutoff and k-meshes, with no correction. The electrons' responses are plain r²SCAN's. The spectrum is of independent electrons on a finer mesh, with the empty bands raised by HSE06's shift. Tauc's line is fitted where α is 30,000 to 200,000 per cm, and no gap is given where it ends well below the cells' lowest transitions. The index is at 633 nm, from ε∞ in a finite field, with that spectrum's dispersion.", "check_against_measurements": {"summary": "Against measurements on dense films and bulk glasses of oxides and oxynitrides, this method's mean error, and its root-mean-square error in a change, were: density 1% low and 5% (45 cases); Young's modulus 18% low and 21% (29 cases); index 1% high and 3% (34 cases); dielectric constant κ 3% low and 37% (76 cases); Tauc gap 13% low and 23% (31 cases, and 1 with no value). Over amorphous materials of all sorts, they were 1% high and 2% for 50 bond lengths, and 1% high and 13% for 53 coordination numbers. No formation energy or thermal conductivity was compared.", "properties": {"density": {"bar": "met", "least_change_taken_as_resolved": "12%"}, "Young's modulus": {"bar": "missed, with an error in a change of 21% (23% among films), against a bar of 11% and 64% for predicting no change", "least_change_taken_as_resolved": "26%"}, "refractive index": {"bar": "missed, with an error in a change of 4.1% among films, against a bar of 3.5% and 19% for predicting no change", "least_change_taken_as_resolved": "7%"}, "dielectric constant κ": {"bar": "missed, with an error in a change of 37% (45% among films), against a bar of 15% and 90% for predicting no change", "least_change_taken_as_resolved": "57%"}, "Tauc gap": {"bar": "missed, with an error in a change of 23%, against a bar of 9% and 39% for predicting no change", "least_change_taken_as_resolved": "26%"}, "mean bond length": {"bar": "missed, with an error in a change of 2.7% among films, against a bar of 2% and 22% for predicting no change", "least_change_taken_as_resolved": "4%"}, "mean coordination number": {"bar": "missed, with an error in a change of 13% (15% among films), against a bar of 10% and 69% for predicting no change", "least_change_taken_as_resolved": "17%"}}}, "atoms_in_the_cell": {"Hf": 30, "O": 68, "Si": 4}, "density_g_per_cm3": 8.504, "youngs_modulus_gpa": 125.207, "mean_coordination": 6.059, "mean_bond_length_angstrom": 2.078, "formation_energy_ev_per_atom": -3.616, "static_dielectric_constant": 16.654, "refractive_index": 2.012, "tauc_gap_ev": 5.468, "bulk_modulus_gpa": 118.892, "shear_modulus_gpa": 47.266, "electronic_dielectric_constant": 3.938, "hse06_gap_between_levels_at_gamma_ev": 5.147, "failures": [], "structure_from_the_learned_potential": {"cubic_cell_side_angstrom": 10.838, "positions_angstrom": {"Hf": [[2.371, 8.181, 0.444], [7.798, 8.854, 0.323], [4.949, 2.461, 2.003], [5.504, 6.277, 0.882], [5.047, 2.373, 8.78], [6.894, 2.6, 6.02], [7.533, 2.906, 10.818], [6.908, 7.906, 3.527], [1.39, 4.01, 4.337], [9.491, 5.758, 4.651], [7.377, 5.564, 9.006], [6.175, 10.124, 6.143], [1.92, 3.46, 8.445], [0.494, 3.669, 1.178], [4.882, 5.001, 3.855], [9.785, 3.564, 7.031], [8.39, 3.247, 3.205], [0.376, 0.624, 3.527], [3.6, 6.129, 9.044], [8.862, 5.862, 1.181], [2.695, 1.045, 10.502], [10.607, 6.496, 9.215], [7.267, 0.245, 3.121], [10.119, 0.329, 0.452], [0.389, 9.616, 8.591], [10.641, 8.4, 2.858], [3.294, 8.755, 6.697], [4.908, 9.551, 9.674], [9.283, 8.838, 6.02], [8.273, 0.253, 8.418]], "O": [[5.974, 7.964, 5.46], [10.537, 7.903, 7.729], [6.326, 0.999, 7.624], [6.933, 3.528, 8.809], [3.331, 8.17, 9.156], [2.457, 3.609, 6.338], [8.123, 5.367, 3.101], [7.295, 7.157, 1.541], [0.914, 0.153, 10.067], [1.488, 2.956, 10.399], [1.858, 4.191, 2.378], [5.227, 6.801, 2.978], [10.672, 5.441, 0.249], [8.478, 3.867, 5.341], [0.309, 2.535, 7.842], [4.155, 6.786, 7.07], [3.702, 3.292, 4.171], [8.523, 10.428, 1.483], [3.448, 6.5, 0.327], [5.724, 8.229, 0.088], [0.793, 8.063, 10.113], [0.081, 4.757, 5.821], [6.627, 0.956, 5.043], [9.005, 1.339, 3.623], [5.479, 5.95, 9.691], [9.409, 9.797, 9.86], [8.801, 1.536, 10.066], [9.658, 7.787, 1.287], [6.502, 9.396, 2.337], [3.89, 4.136, 8.815], [8.582, 6.944, 9.998], [3.265, 9.895, 0.276], [4.993, 4.49, 1.889], [9.056, 3.62, 1.224], [9.355, 4.947, 8.43], [9.952, 10.466, 7.32], [1.963, 9.881, 7.456], [4.636, 0.66, 9.861], [7.243, 4.979, 0.242], [0.886, 2.154, 4.602], [2.256, 8.07, 5.156], [10.34, 4.13, 3.321], [7.733, 9.471, 7.196], [8.903, 6.886, 6.116], [1.953, 7.83, 2.478], [10.497, 9.727, 4.474], [4.999, 3.016, 6.642], [7.649, 9.622, 4.633], [5.867, 5.39, 5.538], [2.305, 0.004, 3.557], [0.343, 10.03, 1.83], [6.755, 6.719, 7.611], [7.073, 1.989, 1.861], [1.564, 5.546, 8.759], [2.943, 5.74, 4.211], [8.959, 7.684, 3.802], [8.527, 1.979, 7.114], [3.567, 1.165, 5.558], [4.939, 0.711, 3.186], [6.931, 10.089, 9.753], [4.962, 9.474, 7.634], [4.324, 9.776, 5.076], [3.038, 1.8, 8.573], [6.356, 3.327, 3.942], [3.253, 1.871, 1.326], [5.548, 2.684, 10.819], [0.138, 1.715, 1.707], [0.453, 6.639, 3.947]], "Si": [[3.666, 2.745, 5.73], [2.063, 7.062, 3.952], [3.734, 0.213, 4.221], [5.694, 6.703, 6.44]]}}, "structure_relaxed_by_dft": {"cubic_cell_side_angstrom": 10.857, "positions_angstrom": {"Hf": [[2.396, 8.189, 0.43], [7.859, 8.815, 0.201], [4.939, 2.464, 1.987], [5.545, 6.298, 0.897], [5.061, 2.373, 8.796], [6.899, 2.598, 6.018], [7.546, 2.921, 10.852], [6.925, 7.917, 3.546], [1.386, 4.04, 4.337], [9.499, 5.776, 4.641], [7.408, 5.571, 9.028], [6.191, 10.135, 6.153], [1.932, 3.482, 8.466], [0.484, 3.663, 1.175], [4.908, 4.997, 3.855], [9.794, 3.579, 7.027], [8.402, 3.233, 3.212], [0.351, 0.629, 3.543], [3.636, 6.132, 9.085], [8.894, 5.88, 1.223], [2.677, 1.04, 10.504], [10.647, 6.49, 9.232], [7.249, 0.215, 3.122], [10.098, 0.305, 0.482], [0.385, 9.621, 8.628], [10.669, 8.402, 2.872], [3.319, 8.773, 6.71], [4.926, 9.572, 9.695], [9.307, 8.888, 6.045], [8.287, 0.273, 8.421]], "O": [[5.976, 7.986, 5.484], [10.538, 7.912, 7.761], [6.343, 1.021, 7.629], [6.961, 3.543, 8.838], [3.365, 8.172, 9.218], [2.455, 3.633, 6.347], [8.106, 5.363, 3.111], [7.344, 7.216, 1.549], [0.876, 0.151, 10.108], [1.481, 2.954, 10.41], [1.855, 4.198, 2.375], [5.272, 6.79, 2.981], [10.668, 5.414, 0.225], [8.494, 3.866, 5.336], [0.309, 2.581, 7.857], [4.179, 6.813, 7.114], [3.708, 3.31, 4.172], [8.464, 10.353, 1.469], [3.496, 6.512, 0.345], [5.776, 8.252, 0.087], [0.808, 8.069, 10.127], [0.065, 4.775, 5.817], [6.65, 0.939, 5.044], [9.031, 1.325, 3.614], [5.517, 5.97, 9.717], [9.423, 9.804, 9.869], [8.782, 1.516, 10.107], [9.753, 7.767, 1.265], [6.341, 9.426, 2.503], [3.919, 4.145, 8.824], [8.602, 6.975, 10.01], [3.257, 9.92, 0.27], [5.045, 4.489, 1.886], [9.065, 3.616, 1.234], [9.376, 4.982, 8.426], [9.978, 10.5, 7.35], [1.982, 9.864, 7.517], [4.627, 0.657, 9.855], [7.284, 5.004, 0.248], [0.87, 2.185, 4.588], [2.279, 8.077, 5.169], [10.342, 4.179, 3.296], [7.752, 9.508, 7.216], [8.898, 6.938, 6.087], [1.965, 7.849, 2.472], [10.516, 9.739, 4.496], [5.003, 3.008, 6.645], [7.706, 9.621, 4.657], [5.867, 5.397, 5.553], [2.289, 0.009, 3.564], [0.285, 10.065, 1.867], [6.784, 6.713, 7.619], [7.077, 1.986, 1.873], [1.59, 5.569, 8.787], [2.966, 5.753, 4.197], [8.986, 7.673, 3.741], [8.547, 1.982, 7.112], [3.539, 1.183, 5.565], [4.915, 0.757, 3.203], [6.945, 10.101, 9.729], [4.981, 9.499, 7.654], [4.326, 9.817, 5.104], [3.044, 1.821, 8.592], [6.376, 3.321, 3.964], [3.248, 1.871, 1.303], [5.565, 2.67, 10.831], [0.097, 1.714, 1.703], [0.474, 6.644, 3.959]], "Si": [[3.66, 2.762, 5.735], [2.086, 7.079, 3.95], [3.721, 0.226, 4.232], [5.708, 6.715, 6.458]]}}, "run_times": ["melt and quench on the learned potential PET-MAD-S 1.6 (with VASP's single points, to correct its pressure), 6 runs (99 to 102 atoms): 3,299 to 9,871 s each on 4 vCPUs (AMD EPYC, Intel Xeon).", "r²SCAN+rVV10 relaxation in VASP, 6 runs (99 to 102 atoms): 497 to 619 s each on 16 vCPUs (AMD EPYC, Intel Xeon).", "r²SCAN response to a field in VASP, 4 runs (99 to 102 atoms): 863 to 2,133 s each on 16 vCPUs (AMD EPYC, Intel Xeon).", "r²SCAN+rVV10 force constants in VASP, 4 runs (99 to 102 atoms): 578 to 842 s each on 16 vCPUs (AMD EPYC, Intel Xeon).", "r²SCAN+rVV10 elastic constants in VASP, 6 runs (99 to 102 atoms): 802 to 1,333 s each on 16 vCPUs (AMD EPYC, Intel Xeon).", "HSE06 levels in VASP, 4 runs (99 to 102 atoms): 216 to 368 s each on 16 vCPUs (AMD EPYC, Intel Xeon).", "r²SCAN optical spectrum in VASP, 4 runs (99 to 102 atoms): 571 to 934 s each on 16 vCPUs (AMD EPYC, Intel Xeon)."]}